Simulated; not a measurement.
{"formula": "CaCo2O4", "space_group": "Pnma", "property": "point defect", "of": {"defect": "Co vacancy", "site": ["Co", "4c", 0.056, 0.25, 0.3883]}, "method": {"name": "r²SCAN supercell at one k-point, searched from several starting structures in PBEsol, corrected for its size, and set against HSE06's band edges", "program": "VASP 6.6.1, with our DFT code for the band edges and the permittivity, and pydefect 0.10.1 for the correction"}, "notes": ["At a charge of −1 or above, the vacancy's holes can bond the anions around it in many ways. So further starting structures brought those anions together, or moved one towards the empty site. The most promising new structures, if any, were also relaxed in r²SCAN, and count where it finds them clearly lower. A still lower one isn't ruled out. This method has missed carriers that trap themselves on low-spin Co in its oxides, so it may miss one on Co here, and a level near a band edge may in truth be deeper.", "The remaining notes are on the crystal's structure and ground state.", "A real form can lie above another if it is made at high pressure or temperature. DFT can also misrank two forms, as r²SCAN puts rutile above anatase, and hcp Co above bcc.", "The gap in r²SCAN is typically 20 to 30% too narrow, by our tests."], "caution": "Some of these results are doubtful; see the notes after them.", "structure": {"cell": {"a": 8.763, "b": 2.899, "c": 10.244}, "sites": [["Ca", "4c", 0.2385, 0.25, 0.1638], ["Co", "4c", 0.056, 0.25, 0.3883], ["Co", "4c", 0.0844, 0.25, 0.9024], ["O", "4c", 0.0804, 0.25, 0.5719], ["O", "4c", 0.3026, 0.25, 0.8453], ["O", "4c", 0.3862, 0.25, 0.5235], ["O", "4c", 0.4681, 0.25, 0.288]], "relaxed_in": "r²SCAN", "starting_structure": "a calculated one from the Materials Project"}, "values": {"host_band_gap_eV": 3.56, "stable_charges": null, "transition_levels": [{"charges": "0/-1", "above_valence_band_eV": null, "below_conduction_band_eV": null}, {"charges": "-1/-2", "above_valence_band_eV": null, "below_conduction_band_eV": null}, {"charges": "-2/-3", "above_valence_band_eV": null, "below_conduction_band_eV": null}], "formation_energy_with_fermi_level_at_valence_band_top_eV": {"0": null, "-1": null, "-2": null, "-3": 9.6}, "formation_energy_with_fermi_level_in_mid_gap_eV": null, "growth_for_these_energies": {"favours_the_defect": "most", "chemical_potentials_from_elements_at_0_K_eV": {"Co": -1.13}, "in_equilibrium_with": ["solid CaO from the Materials Project", "solid Ca₂Co₅O₁₀ (structure by analogy)"]}, "opposite_growth": {"chemical_potentials_from_elements_at_0_K_eV": {"Co": -0.97}, "in_equilibrium_with": ["solid CaO from the Materials Project", "solid Co₃O₄ from the Materials Project"], "adds_to_formation_energy_eV": 0.16}, "unpaired_electrons": {"0": 3, "-1": 2, "-2": 1, "-3": 0}}, "ground_state": {"method": "r²SCAN", "program": "our DFT code", "energy_above_hull_meV_per_atom": 34, "magnetic_order": "none"}, "notes_on_the_results": {"notes": ["Charges from +1 to −3 were calculated, in a supercell of 112 atoms whose images lie 10.5 Å apart. There, at one mean-value k-point, away from Γ, VASP relaxed 41 defect structures with PBEsol, and then, with r²SCAN, the best at each charge that the defect held. A relaxation stops, often at its first step in the second functional, once it is predicted to gain under 4 meV more in the first or 8 meV in the second, and that gain is counted. One that runs out of steps may have up to 50 meV left. The size correction (after Kumagai and Oba) uses a static permittivity of 11.4 to 11.6 by axis. Of two sites it is on the one that is lowest at a charge of −3, by 0.65 eV in PBEsol. Its other charges were started only there, and on another site its levels may differ.", "Aligned by the mean electrostatic potential, HSE06's valence-band top lies 1.53 eV below r²SCAN's, and its conduction-band bottom 0.79 eV above r²SCAN's, whose gap is 1.23 eV with the supercell's settings. Unless it is said below, a deep level stays put while those edges move, so its depth changes by that edge's shift.", "At a charge of 0 the hole has a wide orbital made of the band's own states, so that hole's energy is counted from the valence-band top, and moves with it from r²SCAN to HSE06. It isn't clear whether one of its orbitals shifts with a band edge from r²SCAN to HSE06, which leaves its acceptor level (between 0.26 and 1.79 eV above the valence-band top) unsettled.", "At a charge of −3, its 6 nearest O (at first 1.89 to 1.96 Å away) move about 0.2 Å outwards. At a charge of −2, with one unpaired electron and 58% of the atoms' spin on two Co and two O, its 6 nearest O (at first 1.89 to 1.96 Å away) move about 0.15 Å outwards. At a charge of −1, with two unpaired electrons and 66% of the atoms' spin on four Co and two O, its 6 nearest O (at first 1.89 to 1.96 Å away) move about 0.15 Å outwards. At a charge of 0, with three unpaired electrons and 57% of the atoms' spin on six Co and one O, its 6 nearest O (at first 1.89 to 1.96 Å away) move about 0.2 Å outwards.", "The following capture's numbers are only for information, and aren't settled, since the energy of one of its two charges isn't. At a charge of −2 the defect can capture a hole from the valence-band top, which frees 2.15 eV. The atoms then move, by 0.5 amu^½ Å in mass-weighted distance, and give 0.13 eV to phonons, so the emission peaks at 2.02 eV. Of that relaxation, 0.08 eV is the correction for the cell's size, mostly for the ions' polarisation beyond it. The motion and its forces are only those within the cell. They relax too little within the cell for the phonons' energy to be told from noise, but by a classical estimate the band is 0.19 eV wide at half its height at 300 K. As it came, that energy is 50 meV, for a Huang–Rhys factor of 2.6, which is only for information. The two states' parabolas cross 7.9 eV up, which is the classical barrier to capture without light. Any error in HSE06's gap passes into these energies. With so little relaxation the barrier can't be told from noise either. In our tests in GaN, this method's emission peaks were 0.15 to 0.9 eV too low.", "This method gives each carrier all of its band edge's move from r²SCAN to HSE06, or none of it, though a carrier may really take a part. Carriers that several atoms near the defect share are given none, which may leave the calculated state too low at a charge of 0, −1 and −2. So the energy at a charge of 0, −1 or −2 turns on that, and isn't settled. That leaves the list of stable charges, the formation energy in mid-gap and the levels (0/−1), (−1/−2) and (−2/−3) unsettled.", "At a charge of 0 no state was found that holds the hole tightly, but it may well trap itself on Co, so that charge's energy and levels aren't settled.", "These numbers aren't settled, and are only for information. The charges that came out stable are 0, −1, −2 and −3. With the Fermi level at the valence-band top, the formation energy came out at 4.62 eV at a charge of 0, 4.88 eV at −1 and 7.03 eV at −2. Counted from the valence-band top, the runs put the level (0/−1) at 0.26 eV, the level (−1/−2) at 2.15 eV and the level (−2/−3) at 2.57 eV. In mid-gap the formation energy came out at 3.10 eV.", "O₂ is taken as no richer than at 1000 K and 1 bar, and all else is at 0 K. With the Fermi level less than 0.36 eV below the conduction-band bottom its energy is below zero, so it would form until it had pushed the Fermi level back.", "The size correction reaches 1.9 eV, so the energy at a charge of −3 is less sure. Each charge's spin was chosen at a k-point that splits degenerate levels, and in PBEsol unless another came close there, so a higher one may be the true one. The host's Co may turn high-spin beside a defect, which wasn't sought, so lower states may have been missed. HSE06 may make the gap of a non-magnetic compound of Co far too wide, as it does pyrite's by over 1 eV, so levels may lie nearer one edge or both than is given. The edges' error also passes into the formation energies of charged states, and of those with a shallow or localised carrier.", "The remaining notes are on the crystal's structure and ground state.", "The crystal lies 34 meV per atom above another structure of this formula, one from the Materials Project in space group Pmmn."], "on_the_method": {"known_error": "This sort of defect wasn't checked systematically, but donors' levels deeper than 0.1 eV were 0.4 eV from measured ones on average, and anion vacancies' 0.6 eV; formation energies were 0.5 eV off for Schottky and Frenkel pairs, nearly all in halides, and a like calculation of neutral oxygen vacancies was 0.8 eV off."}}, "run_times": {"this_property": ["Our DFT code, r²SCAN single point (28 atoms, 40 k-points): 13 s on 4 vCPUs (AMD EPYC).", "Our DFT code, HSE06 single point with band energies (28 atoms, 81 k-points, bands at 4 k-points): 5.1 min on 16 vCPUs (AMD EPYC).", "Our DFT code, r²SCAN single point with band energies (28 atoms, 108 k-points, bands at 4 k-points): 30 s on 4 vCPUs (AMD EPYC).", "Our DFT code, r²SCAN DFPT Γ-point phonons, permittivity and Born charges with their ground state (28 atoms, 108 k-points, further k-points of its own for the field's response): 1.9 min on 16 vCPUs (AMD EPYC).", "pydefect, finite-size charge corrections, 52 runs: 2 to 5 s each on 4 vCPUs, summing to 2.5 min.", "Its runs, timed or not, include those on the perfect crystal, and any on an element, but not those behind its hull of competing phases."]}}